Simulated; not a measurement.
{"formula": "Ti2Te", "space_group": "I4/mmm", "property": "band gap", "method": {"name": "HSE06, without phonons or spin–orbit coupling", "program": "dft", "known_error": "In our tests HSE06 closed several narrow gaps, of up to 0.3 eV, and an optical one of 0.75 eV. A zero can also be false where the real crystal has a lower symmetry."}, "notes": ["The calculation keeps the crystal's symmetry, so it could miss a gap that needs orbitals or charges to order, or atoms to pair."], "caution": "The crystal's structure or ground state is in some doubt; see the notes after the results.", "structure": {"cell": {"a": 3.535, "c": 8.757}, "sites": [["Ti", "4e", 0, 0, 0.3316], ["Te", "2a", 0, 0, 0]], "relaxed_in": "r²SCAN", "starting_structure": "a calculated one from the Open Quantum Materials Database"}, "values": {"band_gap_eV": 0.0, "band_gap_with_spin_orbit_eV": null}, "ground_state": {"method": "r²SCAN", "program": "dft", "energy_above_hull_meV_per_atom": 139, "band_gap_eV": 0.0, "band_gap_with_spin_orbit_eV": 0.0, "magnetic_order": "none"}, "notes_on_the_results": {"notes": ["HSE06 with spin–orbit coupling wasn't run, since so plain a metal would have no gap with it either.", "The remaining notes are on the crystal's structure and ground state.", "Another structure of this formula, one built by analogy with a form of Hf₂Te, in space group C2/m, lies 105 meV per atom below the crystal."]}, "run_times": {"this_property": ["HSE06 single point with band energies (3 atoms, 243 k-points, bands at 8 k-points): 11 s on 16 vCPUs (AMD EPYC).", "HSE06 single point (3 atoms, 243 k-points): 6 s on 16 vCPUs (Intel Xeon).", "Together these used 4.5 vCPU-minutes."]}}